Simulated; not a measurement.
{"formula": "Co2CrS4", "space_group": "Imma", "property": "refractive index and optical absorption", "method": {"name": "r²SCAN by independent particles, moved to HSE06's gap, without excitons, local fields, phonons or spin–orbit coupling", "program": "dft", "known_error": "We have no test on magnets, and in our tests on 54 other crystals with direct gaps over 1.2 eV, it missed the refractive index measured below the gap by 3% on average."}, "notes": ["HSE06 can open a false gap in a magnetic chalcogenide, pnictide or intermetallic compound of V, Cr, Fe, Co or Ni that is really a metal, or make a real gap far too wide: in one of our tests three times the measured one.", "The onsets share the error of HSE06's gap. In our tests on 44 magnetic insulators of 3d metals, HSE06 missed the measured gap, mostly an edge of absorption, by 0.7 eV on average, and was usually too wide.", "The remaining notes are on the crystal's structure and ground state.", "r²SCAN's large moments can open a gap in a chalcogenide or pnictide of Fe, Co or Ni that is really a metal, as FeSe is, though a real gap may also be over twice as wide.", "r²SCAN can choose the wrong magnetic order, or give one to a crystal that really has none."], "caution": "Some of these results are doubtful; see the notes after them.", "values": {"refractive_index_at_long_wavelengths": 3.33, "electronic_permittivity": 11.1, "refractive_index_at_589_nm": 4.88, "refractive_index_at_589_nm_by_polarisation": {"along a": 4.89, "along b": 5.43, "along c": 4.33}, "birefringence_at_long_wavelengths": 0.193, "birefringence_at_589_nm": 1.101, "abbe_number": null, "onset_of_direct_absorption_at_1_per_μm_eV": 1.96, "onset_above_band_gap_eV": 0.5, "onset_of_direct_absorption_at_10_per_μm_eV": 2.05, "direct_absorption_at_589_nm_per_μm": 16, "efficiency_of_an_ideal_solar_cell_0.5_μm_thick_by_direct_absorption_percent": 17.2}, "structure": {"cell": {"a": 6.831, "b": 6.86, "c": 9.707}, "sites": [["Co", "4a", 0, 0, 0], ["Co", "4e", 0, 0.25, 0.6251], ["Cr", "4c", 0.25, 0.25, 0.25], ["S", "8h", 0, 0.0123, 0.2355], ["S", "8i", 0.2231, 0.25, 1.0045]], "relaxed_in": "r²SCAN", "starting_structure": "a calculated one from the Alexandria database"}, "ground_state": {"method": "r²SCAN", "program": "dft", "energy_above_hull_meV_per_atom": 35, "magnetic_order": "antiferromagnetic"}, "notes_on_the_results": {"notes": ["Every transition is moved up by 1.34 eV, which makes the least direct gap 1.80 eV, as in HSE06. The band gap in HSE06 is 1.46 eV, and without phonons nothing is absorbed between the two.", "The transition across r²SCAN's least direct gap is forbidden or nearly so: its Kane energy 2|p|²/m is under 0.01 eV. The first transition at that point whose mean Kane energy is 1 eV or more lies 2.03 eV higher.", "Some polarisation reaches 1 per μm at 1.91 eV, and at 2.04 eV all of them do, a spread of 0.13 eV. By axis, it is first reached at 2.04 eV along a, 1.91 eV along b and 1.96 eV along c.", "Up to 9 eV, the mean ε₂, smoothed by 0.1 eV, has peaks of 14 at 2.3 eV and 11 at 5.3 eV.", "Light of 589 nm lies above the direct gap, so the index there is the real part of a complex one, which we haven't tested and which can change fast with the wavelength. The mean index doesn't rise from 656 nm to 486, where it is 4.24 and 3.80, so it has no Abbe number.", "Sunlight (AM1.5G) offers 30.7 mA/cm² above the band gap of 1.46 eV, of which a film 500 nm thick on a mirror, with no reflection at its front, absorbs 16.3 by direct transitions. With only the radiative loss of a perfect absorber with that gap, a film's efficiency would be 17.2%. With so indirect a gap a real film also absorbs with a phonon's help, as silicon does, and could be far more efficient. That is as uncertain as the absorption near the edge.", "The shift exceeds the gap that it corrects, so the strength of the absorption near the edge is uncertain. Where that absorption is strong, the index is uncertain too, even at long wavelengths. In a magnet one shift for all transitions is crude, and those within an ion's own shell, which colour many such crystals, are missing."]}, "run_times": {"this_property": ["HSE06 single point with band energies (28 atoms, 3×3×3 k-mesh, bands at 11 k-points, spin-polarised): 92 s on 32 vCPUs (AMD EPYC).", "r²SCAN single point with independent-particle optics (28 atoms, 96 k-points, 48-point k-mesh for the optics, 297 bands, k·p interpolation between the k-points, spin-polarised): 2.8 min on 16 vCPUs (AMD EPYC).", "r²SCAN single point with independent-particle optics (28 atoms, 96 k-points, 1 k-point for the optics, 93 empty bands, spin-polarised): 49 s on 16 vCPUs (AMD EPYC).", "Together these used 1.8 vCPU-hours."]}}